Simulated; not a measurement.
{"formula": "V6CN2", "space_group": "P4_2/mnm", "property": "relaxed structure and formation energy", "method": {"name": "r²SCAN", "program": "dft", "known_error": "On compounds other than oxides and halides in our tests, it missed measured formation enthalpies by 0.06 eV per atom and volumes by 1.6% on average. Its competing phases and elements may have used any of our builds. Put on one zero, their energies agreed within 0.13 meV per atom in nine of ten, but about one magnetic run in fifty ended in another state."}, "notes": ["A learned potential took the relaxation's first steps, and DFT finished it. No distortion of lower symmetry was looked for, except any that an order of spins or orbitals brings, so the crystal may be unstable against one.", "The hull is built from a list of measured and predicted phases of these elements, in the same method. Most of those were relaxed by a learned potential and then loosely by DFT, which in a few left the potential's cell as it was.", "In our tests the cohesive energies of 22 transition metals missed by 0.4 eV per atom on average, and a compound carries its elements' errors in proportion.", "The states at the Fermi level are averaged over about 0.1 eV.", "A label such as V1 counts that element's sites, in the structure's order.", "The formation energy is relative to bcc V, graphite and N₂ molecules.", "Our list of phases has no other structure of this formula, so none was compared."], "caution": "Some of these results are doubtful; see the notes after them.", "values": {"formation_energy_eV_per_atom": -0.84, "energy_above_hull_meV_per_atom": 86, "cohesive_energy_eV_per_atom": 5.86, "band_gap_eV": 0.0, "states_at_fermi_level_per_eV_per_atom": 0.91, "unenhanced_sommerfeld_coefficient_mJ_per_K2_per_mol_of_atoms": 2.15, "density_g_per_cm3": 5.96, "volume_Å3_per_atom": 10.71, "magnetic_order": "ferromagnetic", "kind_of_order_is_decided_in_this_method": false, "net_moment_μB_per_formula_unit": 0.51, "dimensions_of_bonding": 3, "is_polar": false, "nearest_neighbours_Å": {"V–N": 1.96, "V–C": 1.97}, "neighbours": {"V1": "1 C at 1.97 Å, 2 N at 1.98 Å and 11 V at 2.70 to 2.89 Å", "V2": "2 N at 1.96 and 1.98 Å, 1 C at 2.01 Å and 11 V at 2.73 to 2.94 Å", "C": "6 V (2 at 1.97 and 4 at 2.01 Å) [CV₆ octahedron, angles 86 to 94°]", "N": "6 V (2 at 1.96 and 4 at 1.98 Å) [NV₆ octahedron, angles 86 to 93°]"}, "lowest_mixture_of_other_formulas": [{"formula": "V4CN", "space_group": "P2_1/c", "share_of_atoms": 0.667, "formation_energy_eV_per_atom": -0.842, "structure_is_by_analogy": true}, {"formula": "V2N", "space_group": "P-31m", "share_of_atoms": 0.333, "formation_energy_eV_per_atom": -1.094, "structure_is_from": "the Materials Project"}], "energy_above_that_mixture_meV_per_atom": 86}, "structure": {"cell": {"a": 4.703, "c": 8.714}, "sites": [["V", "4f", 0.2967, 0.2967, 0], ["V", "8j", 0.2946, 0.2946, 0.3314], ["C", "2a", 0, 0, 0], ["N", "4e", 0, 0, 0.3333]], "relaxed_in": "r²SCAN", "before_relaxation": {"source": "a calculated one from the Alexandria database", "space_group": "P4_2/mnm", "cell": {"a": 4.742, "c": 8.744}, "sites": [["V", "4f", 0.2962, 0.2962, 0], ["V", "8j", 0.2944, 0.2944, 0.3314], ["C", "2a", 0, 0, 0], ["N", "4e", 0, 0, 0.3332]]}}, "notes_on_the_results": {"notes": ["Through its 1 C and 2 N, each V shares an edge with 1 V, and corners with 13 V (V–N/C–V 90 to 180°).", "The magnetic order is undecided, since the lowest states are too close to rank with confidence. DFT often gives a metal weak moments that the real one lacks, so this one's may not be real."]}, "run_times": {"relaxation_and_ground_state": ["The learned potential PET-OMat, first guess at the structure, which DFT may not use (18 atoms): 11 s on 4 vCPUs (Intel Xeon).", "r²SCAN single point, 5 runs (18 atoms): from 13 s (192 k-points, light settings) to 32 s (192 k-points, spin-polarised, light settings) on 4 vCPUs (Intel Xeon), summing to 1.9 min.", "r²SCAN single point, 6 runs (18 atoms, spin-polarised): from 15 s to 51 s (both of those: 192 k-points, light settings) on 16 vCPUs (Intel Xeon), summing to 3.3 min.", "r²SCAN relaxation, 2 runs (18 atoms): 18 s (486 k-points, 4 steps) and 23 s (192 k-points, spin-polarised, 8 steps) on 16 vCPUs (Intel Xeon).", "r²SCAN single point with band energies (18 atoms, 486 k-points, bands at 121 k-points, spin-polarised): 31 s on 16 vCPUs (Intel Xeon).", "Together these used 81 vCPU-minutes."]}}